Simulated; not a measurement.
{"formula": "NaMnF4", "space_group": "P2_1/c", "property": "lattice thermal conductivity", "of": {"temperature_K": 600}, "method": {"name": "the phonons' Boltzmann equation with three-phonon, four-phonon and isotope scattering but none by spins, and wave-like tunnelling between branches, on forces from r²SCAN+U", "program": "The DFT code, phono3py 4.13 and FourPhonon 1.3, with our own scripts for the force constants", "known_error": "In our tests near 300 K, some in PBEsol, crystals that were too anharmonic for this method or had imaginary modes came out at 0.3 to 4 times the measured value."}, "notes": ["The forces are those of the ferromagnetic state that was calculated, at 0 K. Heat that the spins carry is left out, and so is their scattering of phonons. That scattering would lower the lattice's part, above all where the spins are disordered. In our test at 300 K, MnF₂, MnO and MnTe, and NiO and Fe₂O₃ with a U, came out at 0.7 to 1.4 times their measured conductivities, but Cr₂O₃ at 3.4 times.", "An element's sites are numbered in the order in which the structure lists them.", "Wavevectors q are in the reciprocal axes of the conventional cell.", "The remaining notes are on the crystal's structure and ground state.", "In our tests on five chlorides and bromides, the gap in r²SCAN with a U was up to 1.5 eV too narrow. We have tested no fluoride, whose gap may be several eV too narrow.", "r²SCAN+U can choose the wrong magnetic order, or give one to a crystal that really has none."], "caution": "Some of these results are doubtful; see the notes after them.", "structure": {"cell": {"a": 5.739, "b": 4.896, "c": 5.793, "beta": 108.79}, "sites": [["Na", "2a", 0, 0, 0], ["Mn", "2d", 0.5, 0, 0.5], ["F", "4e", 0.1943, 0.1551, 0.3854], ["F", "4e", 0.3762, 0.7331, 0.6629]], "relaxed_in": "r²SCAN+U (U = 1.7 eV on Mn)", "starting_structure": "a measured one from the Crystallography Open Database"}, "values": {"conductivity_W_per_m_K": null}, "ground_state": {"method": "r²SCAN+U", "program": "dft", "energy_above_hull_meV_per_atom": 0, "magnetic_order": "ferromagnetic", "kind_of_order_is_decided_in_this_method": false}, "notes_on_the_results": {"notes": ["The conductivity isn't settled, since at 600 K the calculated widths of its phonons are on average 10.2% of their frequencies, and we trust this perturbation theory only up to 8%. Without four-phonon scattering, whose calculated rates are unsure once they are so high, the mean width would be 6.5%. The fitted force constants give no imaginary phonon.", "The solution itself came to 1.44 W/(m K), as a mean over directions. That and the figures below may be far off, and count as no values. In our tests, crystals that were too anharmonic mostly came out at 0.4 to 0.9 times their measured conductivities, but CuI at 4 times. The force constants were fitted to the forces in 118 randomly displaced supercells, with Born charges found by perturbation theory with PBEsol+U, on the crystal as relaxed in that, with a U of 3.9 eV on Mn.", "By direction, the solution came to 1.21 W/(m K) along a, 1.51 along b and 1.65 along c, and its principal values are 1.17, 1.51 and 1.65. The lowest lies 2° from the normal to b and c.", "The heat capacity is 3.08 MJ/(m³ K). In displacements as large as classical thermal motion's, the cubic forces are 27% of the harmonic ones. The strongest bonds set that figure, which says little of a loosely held atom. Over all the modes, most of which carry little heat, the phonons' widths are on average 10.2% of their frequencies, and would be 6.5% without four-phonon scattering. Four-phonon collisions make 31% of the scattering of those that carry the heat.", "Half of the heat is carried by phonons below 66 cm⁻¹, and nine tenths below 306, in a spectrum that reaches 693 and whose widest gap runs from 451 to 508. Half is carried by free paths of over 3.1 nm, in modes that hold 1.6% of the heat capacity. Half is carried by phonons that are faster than 2.6 km/s, and half by those that live longer than 1.0 ps. These medians follow whichever modes still carry the heat, so more scattering can raise them.", "By frequency, in steps of 100 cm⁻¹ from zero, the shares of the heat are 70, 14, 5, 2, 1 and 4%, with 4% above 600. By branch, counted from the lowest at each wavevector, the first 6 carry 32, 20, 8, 9, 3 and 3%, and the other 30 together 25%.", "These are the 8 modes with the largest shares of the heat on this mesh of 729 wavevectors, each with its number of equivalent wavevectors, its frequency, speed and lifetime, and their joint share: branch 1 at q = (1/9, 1/9, 0), ×4, 24 cm⁻¹, 2.9 km/s, 10 ps, 2.4%; branch 2 at q = (0, 0, 1/9), ×2, 25 cm⁻¹, 3.8 km/s, 10 ps, 2.0%; branch 1 at q = (0, 1/9, 1/9), ×4, 25 cm⁻¹, 2.9 km/s, 7.7 ps, 1.8%; branch 1 at q = (0, 0, 1/9), ×2, 18 cm⁻¹, 2.6 km/s, 15 ps, 1.4%; branch 3 at q = (0, 0, 1/9), ×2, 36 cm⁻¹, 5.3 km/s, 3.6 ps, 1.4%; branch 1 at q = (1/9, 0, −1/9), ×2, 21 cm⁻¹, 2.6 km/s, 13 ps, 1.3%; branch 2 at q = (1/9, 1/9, 0), ×4, 34 cm⁻¹, 3.5 km/s, 3.9 ps, 1.3%; branch 3 at q = (0, 1/9, 0), ×2, 37 cm⁻¹, 4.8 km/s, 3.2 ps, 1.3%. The modes nearest Γ also stand for the longer waves that the mesh misses, so their shares, and those of the lowest frequencies, depend on the mesh. The four-phonon rates are sampled at random, so the lifetime and share of a mode that is scattered mostly that way can be far off.", "It would be 37% higher without four-phonon scattering, the same with one isotope of each element, and the same by relaxation times, which treat every collision as resisting the flow. Tunnelling between modes gives 39% of it, or 0.56 W/(m K), which is left out of the shares of the heat above. Our own correction for the longest sound waves, which phono3py's mesh samples poorly, gives 6% of the conductivity. In grains of 100 nm, whose walls scatter every phonon, it is 1.38 W/(m K), or 96% as much. That includes 0.56 W/(m K) of tunnelling, which was calculated again with the walls' scattering added to the modes' widths. Of the heat in those grains, tunnelling aside, half is carried below 69 cm⁻¹ and nine tenths below 324, and the lowest three branches carry 57%. With tunnelling, the conductivity within such a grain is 1.16 W/(m K) along a, 1.44 along b and 1.57 along c. Tunnelling isn't calculated again for the mean values without four-phonon scattering and with one isotope of each element, but is held at 0.56 W/(m K).", "By the fitted force constants, the lowest optical mode at Γ is 42 cm⁻¹, with 100% of its kinetic energy on F (72% on F2 and 28% on F1); and the lowest mode of the waves that double the cell, at q = (1/2, 0, 0), is 45 cm⁻¹, with 98% of its kinetic energy on F (71% on F2 and 27% on F1). A mode can be low because its atoms are heavy, so these shares needn't show which atom is held most loosely.", "At 600 K its phonons are strongly damped. Heat then also shifts their frequencies, which is left out, and can change the value by a third or more.", "A separate calculation of its harmonic spectrum, by frozen waves, found no imaginary mode at its own wavevectors.", "The remaining notes are on the crystal's structure and ground state.", "The magnetic order is undecided, since the lowest states are too close to rank with confidence.", "The gap depends on the order: in r²SCAN+U and on the same k-points, another state, with opposed spins and no net moment, has a gap that is 0.06 eV wider."]}, "run_times": {"this_property": ["Drawing of randomly displaced supercells: 2 s on 4 vCPUs (AMD EPYC).", "r²SCAN+U single point, 108 runs (spin-polarised): from 7 s (36 atoms, 9 k-points) to 31 s (48 atoms, 9 k-points) on 16 vCPUs, summing to 31 min.", "r²SCAN+U single point, 14 runs (spin-polarised): from 25 s (36 atoms, 6 k-points) to 31 s (48 atoms, 4 k-points) on 4 vCPUs (AMD EPYC), summing to 6.7 min.", "PBEsol+U single point, 5 runs (12 atoms, spin-polarised): from 7 s (36 k-points, light settings) to 25 s (240 k-points) on 4 vCPUs (AMD EPYC), summing to 60 s.", "PBEsol+U search for the lowest filling of the orbitals, 2 runs (12 atoms, 3×3×3 k-mesh, spin-polarised, light settings): 5 s each on 4 vCPUs (AMD EPYC).", "PBEsol+U relaxation (12 atoms, 60 k-points, spin-polarised, 6 steps): 19 s on 4 vCPUs (AMD EPYC).", "PBEsol+U single point with band energies, 3 runs (12 atoms, 240 k-points, spin-polarised): from 11 s (bands at 46 k-points) to 13 s (bands at 127 k-points) on 16 vCPUs (AMD EPYC), summing to 35 s.", "PBEsol+U DFPT permittivity and Born charges with their ground state (12 atoms, 90 k-points, further k-points of its own for the field's response, spin-polarised): 18 s on 16 vCPUs (AMD EPYC).", "phono3py and FourPhonon, phonon Boltzmann transport with three-phonon scattering and randomly sampled four-phonon processes, after a fit of force constants to given forces (12 atoms, 729 three-phonon q-points): 6.6 min on 16 vCPUs (AMD EPYC).", "Together these used 11 vCPU-hours."]}}